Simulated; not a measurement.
{"formula": "CeOs2B2", "space_group": "Fddd", "property": "relaxed structure and formation energy", "method": {"name": "r²SCAN", "program": "dft", "known_error": "On alloys and other crystals with few anions or none in our tests, it missed measured formation enthalpies by 0.05 eV per atom and volumes by 1.5% on average."}, "notes": ["A learned potential took the relaxation's first steps, and DFT finished it. No distortion of lower symmetry was looked for, except any that an order of spins or orbitals brings, so the crystal may be unstable against one.", "The values with spin–orbit coupling rest on a further run, with no atom moved and the spins started along c. All the others leave it out.", "The hull is built from a list of measured and predicted phases of these elements, in the same method. Most of those were relaxed by a learned potential and then loosely by DFT, which in a few left the potential's cell as it was.", "In our tests the cohesive energies of 22 transition metals missed by 0.4 eV per atom on average, and a compound carries its elements' errors in proportion.", "The states at the Fermi level are averaged over about 0.1 eV.", "The formation energy is relative to fcc Ce, hcp Os and α-rhombohedral B.", "Our list of phases has no other structure of this formula, so none was compared.", "r²SCAN leaves the 4f electron of trivalent Ce at the Fermi level, which can make an insulator a metal. A partly filled 4f shell has several states in r²SCAN, and a calculation can end in one that is up to 0.1 eV per atom above the lowest.", "r²SCAN can give a metal moments that are too large, or that the real one lacks, and can choose the wrong order.", "The moment on Ce is the spin alone, without the orbital moment, which opposes the spin and is usually larger."], "caution": "Some of these results are doubtful; see the notes after them.", "structure": {"origin_choice": 2, "cell": {"a": 6.608, "b": 9.008, "c": 10.028}, "sites": [["Ce", "8a", 0.125, 0.125, 0.125], ["Os", "16g", 0.125, 0.125, 0.4872], ["B", "16f", 0.125, 0.4405, 0.125]], "relaxed_in": "r²SCAN", "before_relaxation": {"source": "a calculated one from the Materials Project", "space_group": "Fddd", "origin_choice": 2, "cell": {"a": 6.616, "b": 9.026, "c": 10.037}, "sites": [["Ce", "8a", 0.125, 0.125, 0.125], ["Os", "16g", 0.125, 0.125, 0.487], ["B", "16f", 0.125, 0.4405, 0.125]]}}, "values": {"formation_energy_eV_per_atom": -0.535, "energy_above_hull_meV_per_atom": 0, "cohesive_energy_eV_per_atom": 7.05, "band_gap_eV": 0.0, "states_at_fermi_level_per_eV_per_atom": 0.89, "unenhanced_sommerfeld_coefficient_mJ_per_K2_per_mol_of_atoms": 2.1, "density_g_per_cm3": 12.07, "volume_Å3_per_atom": 14.92, "magnetic_order": "ferromagnetic", "kind_of_order_is_decided_in_this_method": false, "net_moment_μB_per_formula_unit": 0.47, "formation_energy_with_spin_orbit_eV_per_atom": -0.527, "band_gap_with_spin_orbit_eV": 0.0, "states_at_fermi_level_with_spin_orbit_per_eV_per_atom": 0.88, "dimensions_of_bonding": 3, "is_polar": false, "nearest_neighbours_Å": {"Os–B": 2.08, "Ce–B": 2.84}, "neighbours": {"Ce": "6 B (2 at 2.84 and 4 at 3.06 Å), 4 Os at 3.01 Å and 4 Ce at 3.75 Å [4 more B at 3.70 Å]", "Os": "4 B (2 at 2.08 and 2 at 2.16 Å), 3 Os (1 at 2.76 and 2 at 2.80 Å) and 2 Ce at 3.01 Å [OsB₄ tetrahedron, angles 97 to 124°]", "B": "4 Os (2 at 2.08 and 2 at 2.16 Å) and 3 Ce (1 at 2.84 and 2 at 3.06 Å)"}, "lowest_mixture_of_other_formulas": [{"formula": "CeOs4B4", "space_group": "P4_2/n", "share_of_atoms": 0.45, "formation_energy_eV_per_atom": -0.468, "structure_is_from": "the Materials Project"}, {"formula": "CeOsB2", "space_group": "Pnma", "share_of_atoms": 0.4, "formation_energy_eV_per_atom": -0.574, "structure_is_by_analogy": true}, {"formula": "CeOs2", "space_group": "P6_3/mmc", "share_of_atoms": 0.15, "formation_energy_eV_per_atom": -0.24, "structure_is_from": "the Materials Project"}], "energy_above_that_mixture_meV_per_atom": -59}, "notes_on_the_results": {"notes": ["The relaxed crystal is itself among the listed phases, one from the Materials Project, and the Materials Project or the COD lists a sample in its space group.", "The magnetic order is undecided, since the lowest states are too close to rank with confidence."]}, "run_times": {"relaxation_and_ground_state": ["r²SCAN single point, 5 runs (10 atoms): from 28 s (7×7×7 k-mesh, light settings) to 2.2 min (7×7×7 k-mesh, spin-polarised, light settings) on 4 vCPUs (AMD EPYC), summing to 6.3 min.", "r²SCAN single point, 8 runs (spin-polarised): from 58 s to 8.2 min (both of those: 20 atoms, 144 k-points, light settings) on 16 vCPUs (AMD EPYC), summing to 30 min.", "r²SCAN relaxation (10 atoms, 256 k-points, spin-polarised, 6 steps): 77 s on 16 vCPUs (AMD EPYC).", "r²SCAN relaxation (20 atoms, 140 k-points, spin-polarised, 4 steps): 35 min on 32 vCPUs (Intel Xeon).", "r²SCAN relaxation, with its SCF unconverged (20 atoms, 140 k-points, spin-polarised): 4.9 min on 16 vCPUs (AMD EPYC).", "r²SCAN single point with band energies (10 atoms, 576 k-points, bands at 254 k-points, spin-polarised): 88 s on 16 vCPUs (AMD EPYC).", "r²SCAN single point with density of states (10 atoms, 189 k-points, 1,512-point k-mesh for the density of states, spin-polarised): 37 s on 16 vCPUs (AMD EPYC).", "r²SCAN+SOC single point with density of states (10 atoms, 189 k-points, 1,512-point k-mesh for the density of states): 3.3 min on 16 vCPUs (AMD EPYC).", "Together these used 30 vCPU-hours."]}}